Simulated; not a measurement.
{"formula": "CsLiZnTe2", "space_group": "I-4m2", "property": "relaxed structure and formation energy", "method": {"name": "r²SCAN+rVV10", "program": "dft", "known_error": "On compounds with a large volume per atom in our tests, it missed measured formation enthalpies by 0.06 eV per atom and volumes by 1.7% on average. Its competing phases and elements may have used any of our builds. Put on one zero, their energies agreed within 0.13 meV per atom in nine of ten, but about one magnetic run in fifty ended in another state."}, "notes": ["A learned potential took the relaxation's first steps, and DFT finished it. No distortion of lower symmetry was looked for, except any that an order of spins or orbitals brings, so the crystal may be unstable against one.", "The values with spin–orbit coupling rest on a further run, with no atom moved. All the others leave it out.", "The hull is built from a list of measured and predicted phases of these elements, in the same method. Most of those were relaxed by a learned potential and then loosely by DFT, which in a few left the potential's cell as it was.", "The formation energy is relative to bcc Cs, bcc Li, hcp Zn and trigonal Te.", "Our list of phases has no other structure of this formula, so none was compared.", "The gap in r²SCAN+rVV10 is typically 20 to 30% too narrow, by our tests.", "With spin–orbit coupling a gap in r²SCAN+rVV10 is usually too narrow, so it needn't be nearer the real one than the gap without."], "structure": {"cell": {"a": 4.452, "c": 15.495}, "sites": [["Cs", "2a", 0, 0, 0], ["Li", "2c", 0, 0.5, 0.25], ["Zn", "2d", 0, 0.5, 0.75], ["Te", "4e", 0, 0, 0.3511]], "relaxed_in": "r²SCAN+rVV10", "before_relaxation": {"source": "a calculated one, made by putting other elements into a structure from the Materials Project or the Crystallography Open Database and relaxing it with the learned potential PET-OMat", "space_group": "I-4m2", "cell": {"a": 4.537, "c": 15.784}, "sites": [["Cs", "2a", 0, 0, 0], ["Li", "2c", 0, 0.5, 0.25], ["Zn", "2d", 0, 0.5, 0.75], ["Te", "4e", 0, 0, 0.3499]]}}, "values": {"formation_energy_eV_per_atom": -1.049, "energy_above_hull_meV_per_atom": 0, "cohesive_energy_eV_per_atom": 2.87, "band_gap_eV": 2.07, "gap_is_direct": true, "least_direct_gap_eV": 2.07, "density_g_per_cm3": 4.98, "volume_Å3_per_atom": 30.71, "magnetic_order": "none", "formation_energy_with_spin_orbit_eV_per_atom": -1.043, "band_gap_with_spin_orbit_eV": 1.81, "least_direct_gap_with_spin_orbit_eV": 1.81, "dimensions_of_bonding": 3, "is_polar": false, "nearest_neighbours_Å": {"Li–Te": 2.72, "Zn–Te": 2.72, "Cs–Te": 3.9}, "neighbours": {"Cs": "8 Te at 3.90 Å [CsTe₈ cube]", "Li": "4 Te at 2.72 Å and 4 Zn at 3.15 Å [LiTe₄ tetrahedron]", "Zn": "4 Te at 2.72 Å and 4 Li at 3.15 Å [ZnTe₄ tetrahedron]", "Te": "2 Li at 2.72 Å, 2 Zn at 2.72 Å and 4 Cs at 3.90 Å"}, "lowest_mixture_of_other_formulas": [{"formula": "Cs2Zn3Te4", "space_group": "Ibam", "share_of_atoms": 0.45, "formation_energy_eV_per_atom": -0.86, "structure_is_by_analogy": true}, {"formula": "Li2Te", "space_group": "Fm-3m", "share_of_atoms": 0.3, "formation_energy_eV_per_atom": -1.178, "structure_is_from": "the Materials Project"}, {"formula": "Cs2ZnTe2", "space_group": "Ibam", "share_of_atoms": 0.25, "formation_energy_eV_per_atom": -1.08, "structure_is_by_analogy": true}], "energy_above_that_mixture_meV_per_atom": -39}, "notes_on_the_results": {"notes": ["Through its 4 Te, Li shares edges with 4 Zn, and corners with 4 Li (Li–Te–Li 110°). Through its 4 Te, Zn shares edges with 4 Li, and corners with 4 Zn (Zn–Te–Zn 110°). That count leaves out Cs.", "The relaxed crystal is itself among the listed phases, one from OQMD.", "No moments survive from a start with parallel spins.", "The band gap is direct, at Γ."]}, "run_times": {"relaxation_and_ground_state": ["r²SCAN+rVV10 single point, 3 runs (5 atoms): from 5 s (75 k-points) to 9 s (75 k-points, spin-polarised) on 4 vCPUs, summing to 22 s.", "r²SCAN+rVV10 relaxation (5 atoms, 75 k-points, 5 steps): 6 s on 4 vCPUs (AMD EPYC 9R45).", "r²SCAN+rVV10 single point with band energies, 6 runs (5 atoms, 75 k-points): from 4 s (bands at 6 k-points) to 9 s (bands at 3 k-points) on 4 vCPUs, summing to 34 s.", "r²SCAN+rVV10+SOC single point with band energies, 2 runs (5 atoms, 75 k-points): 13 s (with a search for the band edges over many further k-points) and 23 s (bands at 8 k-points) on 4 vCPUs.", "Together these used 6.5 vCPU-minutes."]}}